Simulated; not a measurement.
{"formula": "EuMn7O12", "space_group": "Im-3", "property": "Bader charges", "method": {"name": "r²SCAN+U (U = 1.7 eV on Mn), with Bader's analysis of the density", "program": "our DFT code", "known_error": "In our tests on over 100 crystals, our DFT code's and VASP's mean charges of an element differed by 0.01 e in the median, and by about 0.3 e at most, in perchlorates, where our DFT code's match a calculation with all the electrons."}, "notes": ["Sites are numbered by element in the order of the structure's list, and are given only where an element's atoms differ by 0.05 e or more.", "A Bader charge is not an oxidation state: in a salt it's usually smaller, and in an alloy it also counts how the atoms share the space.", "Our own script averages the atoms' charges, and gives any maximum of the density on a bond between two like atoms of a non-metal or metalloid to those atoms.", "Electrons between the atoms, as in an electride, count as an atom's unless the density has a maximum there.", "The remaining notes are on the crystal's structure and ground state.", "r²SCAN puts Eu's filled 4f levels too high, which narrows the gap of a compound of divalent Eu or closes it, and its volume can be 5% too small. It also binds trivalent Eu too weakly, by about 0.6 eV for each Eu atom beyond its usual error, in our test against measurement.", "r²SCAN+U can choose the wrong magnetic order, or give one to a crystal that really has none."], "caution": "The crystal's structure or ground state is in some doubt; see the notes after the results.", "values": {"mean_charges_e": {"Eu": 1.93, "Mn": 1.82, "O": -1.22}, "charges_of_unlike_sites_e": {"Mn1": 1.79, "Mn2": 1.85}, "mean_basin_volumes_Å3": {"Eu": 14.6, "Mn": 8.1, "O": 11.3}}, "structure": {"cell": {"a": 7.443}, "sites": [["Eu", "2a", 0, 0, 0], ["Mn", "6b", 0, 0.5, 0.5], ["Mn", "8c", 0.25, 0.25, 0.25], ["O", "24g", 0, 0.1767, 0.3087]], "relaxed_in": "r²SCAN+U (U = 1.7 eV on Mn)", "starting_structure": "a calculated one from the Open Quantum Materials Database"}, "ground_state": {"method": "r²SCAN+U", "program": "our DFT code", "energy_above_hull_meV_per_atom": 6, "magnetic_order": "ferromagnetic", "kind_of_order_is_decided_in_this_method": false}, "notes_on_the_results": {"notes": ["The remaining notes are on the crystal's structure and ground state.", "Its Eu has a moment of about 6 μB, which marks it as trivalent, or nearly so. The real trivalent ion has no moment in its ground state, since its orbital moment, which is left out here, cancels its spin. r²SCAN+U also puts its one empty majority-spin 4f level at or just above the Fermi level, which closes any real gap or makes it far too narrow.", "The magnetic order is undecided, since the states that were compared may fill their orbitals differently.", "The crystal comes out as a metal with its U, which suits insulators: a U favours moments, and an order of charges or orbitals that would open a gap can be missed."]}, "run_times": {"this_property": ["Our DFT code, r²SCAN+U single point with Bader charges (20 atoms, 8×8×8 k-mesh, spin-polarised): 1.8 min on 16 vCPUs (AMD EPYC)."]}}